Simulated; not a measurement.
{"formula": "BaCo2GeP", "space_group": "I4mm", "property": "Bader charges", "method": {"name": "r²SCAN, with Bader's analysis of the density", "program": "our DFT code", "known_error": "In our tests on over 100 crystals, our DFT code's and VASP's mean charges of an element differed by 0.01 e in the median, and by about 0.3 e at most, in perchlorates, where our DFT code's match a calculation with all the electrons."}, "notes": ["A Bader charge is not an oxidation state: in a salt it's usually smaller, and in an alloy it also counts how the atoms share the space.", "Our own script averages the atoms' charges, and gives any maximum of the density on a bond between two like atoms of a non-metal or metalloid to those atoms.", "Electrons between the atoms, as in an electride, count as an atom's unless the density has a maximum there.", "The remaining notes are on the crystal's structure and ground state.", "r²SCAN puts the magnetic metals Cr, Fe and Co too low in energy beside many of their compounds, so one that has been made can seem unstable, most of all where that element is among its competing phases."], "values": {"mean_charges_e": {"Ba": 1.26, "Co": -0.01, "Ge": -0.45, "P": -0.79}, "mean_basin_volumes_Å3": {"Ba": 25.3, "Co": 12.8, "Ge": 22.0, "P": 19.9}}, "structure": {"cell": {"a": 3.783, "c": 12.987}, "sites": [["Ba", "2a", 0, 0, 0], ["Co", "4b", 0, 0.5, 0.2346], ["Ge", "2a", 0, 0, 0.3383], ["P", "2a", 0, 0, 0.6525]], "relaxed_in": "r²SCAN", "starting_structure": "a calculated one from the Open Quantum Materials Database"}, "ground_state": {"method": "r²SCAN", "program": "our DFT code", "energy_above_hull_meV_per_atom": 15, "magnetic_order": "none"}, "run_times": {"this_property": ["Our DFT code, r²SCAN single point with Bader charges (5 atoms, 972 k-points): 18 s on 4 vCPUs (AMD EPYC)."]}}